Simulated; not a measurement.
{"formula": "Co5Ga4Ge", "space_group": "P4/mmm", "property": "Bader charges", "method": {"name": "r²SCAN, with Bader's analysis of the density", "program": "our DFT code", "known_error": "In our tests on over 100 crystals, our DFT code's and VASP's mean charges of an element differed by 0.01 e in the median, and by about 0.3 e at most, in perchlorates, where our DFT code's match a calculation with all the electrons."}, "notes": ["Sites are numbered by element in the order of the structure's list, and are given only where an element's atoms differ by 0.05 e or more.", "A Bader charge is not an oxidation state: in a salt it's usually smaller, and in an alloy it also counts how the atoms share the space.", "Our own script averages the atoms' charges, and gives any maximum of the density on a bond between two like atoms of a non-metal or metalloid to those atoms.", "Electrons between the atoms, as in an electride, count as an atom's unless the density has a maximum there.", "The remaining notes are on the crystal's structure and ground state.", "r²SCAN puts the magnetic metals Cr, Fe and Co too low in energy beside many of their compounds, so one that has been made can seem unstable, most of all where that element is among its competing phases.", "r²SCAN can give a metal moments that are too large, or that the real one lacks, and can choose the wrong order."], "caution": "The crystal's structure or ground state is in some doubt; see the notes after the results.", "values": {"mean_charges_e": {"Co": -0.28, "Ga": 0.33, "Ge": 0.09}, "charges_of_unlike_sites_e": {"Co1": -0.32, "Co2": -0.34, "Co3": -0.21}, "mean_basin_volumes_Å3": {"Co": 11.7, "Ga": 11.5, "Ge": 12.7}}, "structure": {"cell": {"a": 2.876, "c": 14.172}, "sites": [["Co", "1a", 0, 0, 0], ["Co", "2g", 0, 0, 0.1983], ["Co", "2g", 0, 0, 0.4014], ["Ga", "2h", 0.5, 0.5, 0.0991], ["Ga", "2h", 0.5, 0.5, 0.2974], ["Ge", "1d", 0.5, 0.5, 0.5]], "relaxed_in": "r²SCAN", "starting_structure": "a calculated one from the Alexandria database"}, "ground_state": {"method": "r²SCAN", "program": "our DFT code", "energy_above_hull_meV_per_atom": 42, "magnetic_order": "ferrimagnetic", "kind_of_order_is_decided_in_this_method": false}, "notes_on_the_results": {"notes": ["The remaining notes are on the crystal's structure and ground state.", "The magnetic order is undecided, since the lowest states are too close to rank with confidence."]}, "run_times": {"this_property": ["Our DFT code, r²SCAN single point with Bader charges (10 atoms, 784 k-points, spin-polarised): 1.9 min on 4 vCPUs (AMD EPYC)."]}}